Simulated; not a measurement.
{"reaction": "Al(acac)3 + HF → AlF(acac)2 + Hacac", "what": "Exchange of acac in tris(acetylacetonato)aluminium with HF, in the gas", "ligands": {"acac": "acetylacetonato"}, "about": "Each species is calculated as one uncharged molecule in vacuum, in its lowest form found, whatever its form in a real solid, liquid or vapour. Molecules are chosen to fill series, and some have never been made.", "series": ["Exchange of acac in M(acac)3 with HF, in the gas", "Exchange of X in AlX3 with HF, in the gas", "Exchange of acac in Al(acac)3 with a co-reactant, in the gas"], "method": {"program": "The DFT code, in Gaussian basis sets, with all electrons and scalar relativity (X2C).", "structures": "Shapes, conformers and spins were searched with the learned potential OrbMol-v2. The lowest few of each spin were then relaxed in PBE0-D3(BJ), which also gave the harmonic vibrations. That used x2c-TZVPPall on C and H, and the energies' basis on other atoms.", "energies": "Single points on those structures, each with a search for lower electronic states, in x2c-TZVPPall (quadruple zeta from K on) with added diffuse functions, and with no counterpoise correction. Open shells are unrestricted, and so is a singlet where that lowers it. Each species has the spin that is lowest in ωB97M-V, which is the main method. ωB97M(2) is a double hybrid.", "thermal_terms": "An ideal gas at 1 bar, of rigid rotors with PBE0-D3(BJ)'s unscaled harmonic vibrations. The entropy of modes under about 100 cm⁻¹ is damped by Grimme's formula. Only one conformer counts, so entropies and free energies of floppy molecules are rough. All the methods share these terms, and the spin–orbit shift.", "charges_and_bond_orders": "Intrinsic charges and spin populations come from the DFT code's own form of intrinsic atomic orbitals, and bond orders are Wiberg–Mayer indices in similar orbitals.", "spin_orbit_coupling": "Only degenerate radicals' first-order lowering is counted, from their PBE0 orbitals, or for a free atom from the DFT code's built-in PBE atom."}, "check_against_measurements": "This reaction counts as unchecked, as the check had too few cases like it. On 30 measured exchange enthalpies (nearly all the mean, per ligand, of replacing all of a centre's halides, methyls or hydrides with HF or water), ωB97M-V is off by a mean of 5 kJ/mol (11%), and passes the marks that were set beforehand.", "check_of_the_search": "Of 139 random reactions that were searched again, with 2.5 times the effort and other random starts, 0 of 263 species and 2 of 32 saddles came out over 4 kJ/mol lower. The largest fall in a barrier was 41 kJ/mol (13%). The reaction enthalpies moved by a mean of 0.1 kJ/mol (0.04%). That leaves out 1 whose repeat hadn't ended.", "products_less_reactants": {"enthalpy_at_298_K_kJ_per_mol": {"ωB97M-V": 21.2, "PBE0-D3(BJ)": 13.6, "r²SCAN-D4": 16.6, "ωB97M(2)": 20.5}, "agreement": "The 4 values agree on its sign. They span 8 kJ/mol, or 36% of ωB97M-V's.", "its_parts_kJ_per_mol": {"ωB97M-V electronic energy": 19.3, "spin–orbit shift": 0.0, "PBE0-D3(BJ) zero-point energy": 6.3, "heating to 298 K": -4.4}, "PBE0-D3(BJ)_entropy_at_298_K_J_per_mol_K": 73, "ωB97M-V_Gibbs_energy_at_1_bar_kJ_per_mol": {"298 K": -1, "500 K": -16, "700 K": -31}, "D3(BJ)_dispersion's_part_of_PBE0's_value_kJ_per_mol": 19.1}, "barrier": {"path": "One step, in the reactant's spin, in which one molecule of the co-reactant binds to the centre, and passes a hydrogen to the leaving ligand's donor atom. No other mechanism was searched, and one may be faster. Any complex of the two reactants isn't calculated here. Where a Lewis acid meets a base such as NH3 or H2O, the barrier from their complex can be higher by 100 kJ/mol or more.", "search": "It's the lowest found in 32 tries with the learned potential OrbMol-v2, refined in PBE0-D3(BJ). It was followed downhill to both sides in PBE0-D3(BJ) too.", "check_against_measurements": "This kind of step is unchecked, as the check had no such case. A check on 9 measured activation energies (of β-hydride elimination from alkyls of B, Al and Ga, and of the decay of SiH4, Si2H6 and GeH4) missed its marks, as only 5 gave a saddle in PBE0. With ωB97M-V added for such saddles, 9 of the same cases give one, and ωB97M-V is off by a mean of 10 kJ/mol (6.3%), and most on Si2H6, whose saddle lies under its products. Its changes between like molecules are 83% off, and too few are clear for a verdict.", "from_the_separate_reactants_to_the_saddle_without_tunnelling": {"enthalpy_at_298_K_kJ_per_mol": {"ωB97M-V": 106.7, "PBE0-D3(BJ)": 105.8, "r²SCAN-D4": 102.1, "ωB97M(2)": 113.0}, "agreement": "The 4 values agree on its sign. They span 11 kJ/mol, or 10% of ωB97M-V's.", "its_parts_kJ_per_mol": {"ωB97M-V electronic energy": 111.3, "spin–orbit shift": 0.0, "PBE0-D3(BJ) zero-point energy": -0.2, "heating to 298 K": -4.5}, "PBE0-D3(BJ)_entropy_at_298_K_J_per_mol_K": -130, "ωB97M-V_Gibbs_energy_at_1_bar_kJ_per_mol": {"298 K": 145, "500 K": 173, "700 K": 201}, "D3(BJ)_dispersion's_part_of_PBE0's_value_kJ_per_mol": -9.8}, "saddle_in_PBE0-D3(BJ)": {"imaginary_wavenumber_cm⁻¹": 228, "breaking": [{"bond": "F–H", "length_Å": 1.058, "order": 0.46}, {"bond": "Al–O", "length_Å": 2.328, "order": 0.17}], "forming": [{"bond": "O–H", "length_Å": 1.293, "order": 0.31}, {"bond": "Al–F", "length_Å": 1.947, "order": 0.28}], "moving_hydrogen's_intrinsic_charge_e": 0.44, "centre's_intrinsic_charge_e": 1.39, "atoms_Å": "Al 0.000 0.000 0.000; C -3.282 -2.474 0.273; C -2.413 -1.295 0.557; O -1.420 -1.147 -0.229; C -2.696 -0.445 1.618; C -1.903 0.663 1.920; C -2.199 1.501 3.112; O -0.895 1.015 1.230; H -2.688 -3.383 0.394; H -3.608 -2.438 -0.768; H -4.148 -2.519 0.930; H -3.544 -0.663 2.249; H -1.478 1.208 3.880; H -2.037 2.553 2.878; H -3.206 1.345 3.491; C -0.109 -2.885 4.782; C 0.153 -2.072 3.530; O -0.082 -0.873 3.527; C 0.671 -2.832 2.411; C 1.064 -2.347 1.199; C 1.585 -3.272 0.143; O 1.057 -1.092 0.864; H -0.512 -2.241 5.560; H 0.815 -3.351 5.133; H -0.814 -3.693 4.570; H 0.786 -3.897 2.565; H 1.615 -4.309 0.475; H 0.953 -3.193 -0.745; H 2.588 -2.956 -0.152; C -1.981 3.236 -2.442; C -0.887 2.484 -1.763; O -1.073 1.213 -1.673; C 0.217 3.151 -1.265; C 1.244 2.548 -0.518; C 2.413 3.368 -0.079; O 1.263 1.341 -0.162; H -2.133 2.827 -3.444; H -2.909 3.072 -1.890; H -1.780 4.303 -2.506; H 0.286 4.215 -1.441; H 3.332 2.873 -0.399; H 2.429 3.392 1.013; H 2.385 4.383 -0.468; F 0.462 -0.464 -1.834; H -0.203 0.332 -2.043"}}, "rates": {"method": "Transition-state theory for this one path, with no tunnelling or recrossing, for a free precursor molecule in 100 Pa of the co-reactant. It's capped where the step or its reverse would outrun the collisions of hard spheres 5 Å across. Where the two bind by over about 90 kJ/mol, most of the precursor can be held as their complex, and reacts more slowly than this. It's the forward rate alone, in the high-pressure limit, so a small molecule at a reactor's pressure can be far slower, and a surface far faster. The rates aren't checked against measurements, and an error of 10 kJ/mol changes one 8-fold at 300 °C. The methods share their entropies, whose error can be tenfold too, and isn't in the spread.", "200 °C": {"log10_of_the_rate_per_s": {"ωB97M-V": -8.7, "PBE0-D3(BJ)": -8.6, "r²SCAN-D4": -8.2, "ωB97M(2)": -9.4}, "spread_across_methods_in_powers_of_ten": 1.2, "in_ωB97M-V": {"set_by": "the saddle", "ΔH_kJ_per_mol": 106, "log10_of_the_prefactor_of_exp(−ΔH/RT)_per_s": 2.9}}, "300 °C": {"log10_of_the_rate_per_s": {"ωB97M-V": -6.6, "PBE0-D3(BJ)": -6.6, "r²SCAN-D4": -6.2, "ωB97M(2)": -7.2}, "spread_across_methods_in_powers_of_ten": 1.0, "in_ωB97M-V": {"set_by": "the saddle", "ΔH_kJ_per_mol": 105, "log10_of_the_prefactor_of_exp(−ΔH/RT)_per_s": 3.0}}, "400 °C": {"log10_of_the_rate_per_s": {"ωB97M-V": -5.2, "PBE0-D3(BJ)": -5.1, "r²SCAN-D4": -4.8, "ωB97M(2)": -5.7}, "spread_across_methods_in_powers_of_ten": 0.8, "in_ωB97M-V": {"set_by": "the saddle", "ΔH_kJ_per_mol": 105, "log10_of_the_prefactor_of_exp(−ΔH/RT)_per_s": 3.0}}}, "species": [{"species": "Al(acac)3", "name": "tris(acetylacetonato)aluminium", "formula": "C15H21AlO6", "spin": "singlet", "starts_relaxed": {"by the learned potential": 32, "by DFT, until clearly higher": 1}, "in_PBE0-D3(BJ)": {"bonds_to_the_centre": [{"ligand": "acac", "count": 3, "binds": "by 2 of its 2 possible donor atoms", "distances_Å": {"Al–O": [1.882, 1.882]}, "sum_of_those_bonds'_orders": 0.85, "ligand's_intrinsic_charge_e": -0.44}], "angles_degrees": {"O–Al–O": [89, 90, 91, 179, 180]}, "centre's_charge_e": {"intrinsic": 1.31, "Bader": 2.6}, "dipole_moment_D": 0.29, "highest_filled_level_eV": -6.42, "orbital_gap_eV": 5.24, "zero_point_energy_kJ_per_mol": 897.3, "entropy_at_298_K_J_per_mol_K": 687, "strongest_harmonic_infrared_bands_[cm⁻¹,km/mol]": [[1454, 447], [1515, 363], [1542, 359], [1587, 1451], [1664, 1738]], "atoms_Å": "Al 0.000 0.000 0.000; C -3.605 -0.960 1.889; C -2.437 -0.122 1.473; O -1.571 -0.705 0.760; C -2.357 1.212 1.876; C -1.285 2.034 1.527; C -1.243 3.451 2.006; O -0.307 1.668 0.815; H -3.241 -1.836 2.429; H -4.114 -1.324 0.994; H -4.311 -0.414 2.512; H -3.147 1.619 2.488; H -0.334 3.600 2.593; H -1.179 4.117 1.144; H -2.111 3.714 2.607; C 1.143 -3.783 -1.379; C 1.053 -2.614 -0.449; O 0.312 -1.665 -0.832; C 1.758 -2.626 0.756; C 1.686 -1.577 1.674; C 2.442 -1.658 2.962; O 1.006 -0.525 1.503; H 0.142 -4.192 -1.530; H 1.802 -4.564 -1.007; H 1.497 -3.437 -2.352; H 2.366 -3.485 0.995; H 2.995 -2.590 3.064; H 3.134 -0.815 3.020; H 1.742 -1.555 3.794; C -1.640 1.208 -3.654; C -0.591 0.985 -2.610; O -1.003 0.520 -1.510; C 0.742 1.292 -2.886; C 1.756 1.138 -1.938; C 3.162 1.523 -2.278; O 1.578 0.689 -0.771; H -2.126 0.255 -3.874; H -2.407 1.873 -3.251; H -1.235 1.630 -4.571; H 0.995 1.686 -3.859; H 3.812 0.658 -2.137; H 3.496 2.292 -1.579; H 3.259 1.891 -3.297"}}, {"species": "HF", "name": "hydrogen fluoride", "formula": "HF", "smiles": "F", "spin": "singlet"}, {"species": "AlF(acac)2", "name": "bis(acetylacetonato)fluoroaluminium", "formula": "C10H14AlFO4", "spin": "singlet", "starts_relaxed": {"by the learned potential": 32, "by DFT, until clearly higher": 1}, "in_PBE0-D3(BJ)": {"bonds_to_the_centre": [{"ligand": "F", "count": 1, "distances_Å": {"Al–F": 1.673}, "bond_order": 0.58, "relaxed_force_constant_N_per_m": 387, "ligand's_intrinsic_charge_e": -0.64}, {"ligand": "acac", "count": 2, "binds": "by 2 of its 2 possible donor atoms", "distances_Å": {"Al–O": [1.827, 1.887]}, "sum_of_those_bonds'_orders": 0.9, "ligand's_intrinsic_charge_e": -0.41}], "angles_degrees": {"F–Al–O": [94, 118, 119], "O–Al–O": [86, 90, 123, 172]}, "centre's_charge_e": {"intrinsic": 1.45, "Bader": 2.58}, "dipole_moment_D": 4.08, "highest_filled_level_eV": -6.94, "orbital_gap_eV": 5.45, "zero_point_energy_kJ_per_mol": 605.6, "entropy_at_298_K_J_per_mol_K": 567, "strongest_harmonic_infrared_bands_[cm⁻¹,km/mol]": [[541, 263], [1457, 252], [1527, 212], [1592, 1224], [1664, 1033]], "atoms_Å": "Al 0.000 0.000 0.000; F 0.664 1.460 -0.475; C -3.010 -1.414 -2.453; C -2.418 -0.656 -1.312; O -1.165 -0.837 -1.131; C -3.202 0.171 -0.525; C -2.665 0.860 0.573; C -3.541 1.718 1.427; O -1.453 0.796 0.904; H -2.501 -1.123 -3.374; H -4.078 -1.241 -2.556; H -2.823 -2.480 -2.309; H -4.254 0.269 -0.748; H -3.171 2.744 1.388; H -4.582 1.695 1.112; H -3.461 1.388 2.464; C 1.634 -1.610 3.437; C 1.497 -1.368 1.971; O 0.473 -0.684 1.626; C 2.429 -1.870 1.078; C 2.292 -1.681 -0.305; C 3.294 -2.261 -1.250; O 1.342 -1.038 -0.826; H 0.735 -2.110 3.803; H 1.695 -0.648 3.950; H 2.510 -2.209 3.678; H 3.267 -2.437 1.453; H 2.777 -2.889 -1.977; H 4.060 -2.842 -0.740; H 3.763 -1.447 -1.806"}}, {"species": "Hacac", "name": "acetylacetone (enol)", "formula": "C5H8O2", "smiles": "CC(=O)/C=C(/C)O", "spin": "singlet"}], "run_times": ["search over shapes, conformers and spins, with the learned potential OrbMol-v2, 4 runs (2 to 43 atoms): 10 to 260 s each on 4 vCPUs (AMD EPYC, Intel Xeon).", "PBE0-D3(BJ) relaxations and vibrations, in the DFT code, 2 runs (30 to 43 atoms): 243 to 514 s each on 16 vCPUs (AMD EPYC).", "single points in four functionals, with PBE0's charges and bond orders, in the DFT code, 2 runs (30 to 43 atoms): 150 to 370 s each on 16 vCPUs (AMD EPYC).", "PBE0-D3(BJ) relaxations and vibrations, in the DFT code, 2 runs (2 to 15 atoms): 4 to 47 s each on 4 vCPUs (AMD EPYC).", "single points in four functionals, with PBE0's charges and bond orders, in the DFT code, 2 runs (2 to 15 atoms): 9 to 66 s each on 4 vCPUs (AMD EPYC).", "search for the saddle point, with the learned potential OrbMol-v2 (45 atoms): 3,037 s on 4 vCPUs (AMD EPYC).", "PBE0-D3(BJ) saddle search and vibrations, in the DFT code (45 atoms): 939 s on 32 vCPUs (AMD EPYC).", "single points in four functionals, with PBE0's charges and bond orders, in the DFT code (45 atoms): 263 s on 32 vCPUs (AMD EPYC)."]}